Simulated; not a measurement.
{"formula": "Rb3Ce3ThSe8", "space_group": "R-3m", "property": "Bader charges", "method": {"name": "r²SCAN+rVV10, with Bader's analysis of the density", "program": "our DFT code", "known_error": "In our tests on over 100 crystals, our DFT code's and VASP's mean charges of an element differed by 0.01 e in the median, and by about 0.3 e at most, in perchlorates, where our DFT code's match a calculation with all the electrons."}, "notes": ["A Bader charge is not an oxidation state: in a salt it's usually smaller, and in an alloy it also counts how the atoms share the space.", "Our own script averages the atoms' charges, and gives any maximum of the density on a bond between two like atoms of a non-metal or metalloid to those atoms.", "The values leave out spin–orbit coupling.", "The remaining notes are on the crystal's structure and ground state.", "r²SCAN leaves the 4f electron of trivalent Ce at the Fermi level, which can make an insulator a metal. A partly filled 4f shell has several states in r²SCAN, and a calculation can end in one that is up to 0.1 eV per atom above the lowest.", "r²SCAN+rVV10 can choose the wrong magnetic order, or give one to a crystal that really has none."], "caution": "The crystal's structure or ground state is in some doubt; see the notes after the results.", "values": {"mean_charges_e": {"Rb": 0.8, "Ce": 1.82, "Th": 2.24, "Se": -1.27}, "mean_basin_volumes_Å3": {"Rb": 29.5, "Ce": 21.7, "Th": 22.2, "Se": 41.0}}, "structure": {"cell": {"a": 8.718, "c": 23.907}, "sites": [["Rb", "9d", 0.5, 0, 0.5], ["Ce", "9e", 0.5, 0, 0], ["Th", "3a", 0, 0, 0], ["Se", "6c", 0, 0, 0.2662], ["Se", "18h", 0.1631, 0.8369, 0.0659]], "relaxed_in": "r²SCAN+rVV10", "starting_structure": "a calculated one from the Alexandria database"}, "ground_state": {"method": "r²SCAN+rVV10", "program": "our DFT code", "energy_above_hull_meV_per_atom": 22, "magnetic_order": "ferrimagnetic", "kind_of_order_is_decided_in_this_method": false}, "notes_on_the_results": {"notes": ["The basins leave out 4% of the cell, where the density is under 0.001 electrons per bohr³.", "The remaining notes are on the crystal's structure and ground state.", "The magnetic order is undecided, since the lowest states are too close to rank with confidence.", "Beside the open 4f shell of trivalent Ce, the gap in r²SCAN+rVV10 usually opens at the 4f levels, and one of this size was typically a third of HSE06's in our tests."]}, "run_times": {"this_property": ["Our DFT code, r²SCAN+rVV10 single point with Bader charges (15 atoms, 108 k-points, spin-polarised): 3.4 min on 16 vCPUs (Intel Xeon)."]}}